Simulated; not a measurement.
{"material": "monolayer antimonene on Cu(111)", "family": "contacts to monolayer semiconductors", "design": {"channel": "antimonene", "contact": "Cu", "face": null}, "system": "monolayer antimonene on Cu(111)", "channel": "antimonene", "contact": "Cu", "contact_structure": "fcc", "contact_face": "(111)", "method": "One unstrained sheet on a slab of the contact, relaxed in r²SCAN+rVV10 by our DFT code, with 0.1 eV of Gaussian smearing, from a structure that the learned potential PET-MAD had chosen and relaxed. The free sheet's HSE06 band edges, with spin–orbit shifts from r²SCAN in VASP, are placed by the electrostatic potential at the sheet's innermost atoms. The values are the cells' weighted mean.", "check_against_measurements": {"summary": "Against published spectra of 18 monolayers on clean conductors (such as those of Bruix et al.), hole barriers were 0.20 eV off (root mean square, and 0.64 at worst), and the change from one channel to another 0.13 eV off, while three monolayer transistors' electron barriers (Xing et al. and Liu et al.) were 0.16 to 0.63 eV under the calculated ones. The change from one contact to another is much less sure: in those spectra it was 0.23 eV off, no better than predicting no change (0.20), and in devices, mostly of thicker flakes that were calculated as one sheet, it was 0.34 eV off against 0.42, a gain that rests on one laboratory's series, with only 5 of 14 large calculated changes measured at half their size or more. One more measured contact gave no result, as its relaxation didn't settle. A later comparison, with one spectrum each of MoSSe, WSSe, PtTe₂, phosphorene, arsenene and PbI₂ (such as that of Sakano et al.), was worse: their hole barriers were 0.38 eV off (0.73 for phosphorene), and a change of channel 0.41 eV, against 0.73 for predicting none. Beyond those, only the dichalcogenides of Mo and W, PtSe₂, InSe and GaSe were compared. The other properties, the metallic compounds and most of the other contacts weren't.", "properties": {"electron barrier": {"bar": "missed, with an error of 0.23 eV in a change of contact in spectra, against 0.20 for predicting no change, though it met the bar in devices and, over all the spectra, for a change of channel", "least_change_taken_as_resolved": "0.45 eV"}, "hole barrier": {"bar": "missed, with an error of 0.23 eV in a change of contact in spectra, against 0.20 for predicting no change, though it met the bar in devices and, over all the spectra, for a change of channel", "least_change_taken_as_resolved": "0.45 eV"}}, "failed": {"a barrier's change between two contacts, against spectra": "an error in a change of 0.23 eV, against a bar of 0.40 and 0.20 for predicting no change, though it beat that against devices"}}, "limits": "This is an ideal, clean and static contact to an undoped sheet, unlike a metal that is evaporated straight onto one. The free sheet's edges are moved rigidly, which leaves out the contact's screening of the gap and the mixing of their states. Barriers read from transistors can be far lower. Only pure Fe, Co and Ni have spin, and no charge density wave is looked for, though a contact's free top layer can relax into one. The sheet can shift one thin slab's work function by up to about 0.3 eV.", "caution": "Some of these results are doubtful; see the notes after them.", "definitions": "The electron barrier is the sheet's conduction edge less the Fermi level, and the hole barrier the Fermi level less its valence edge. The spacing is between the two facing planes of atoms. The work of separation parts the two without letting either relax.", "free_sheet": {"structure": "buckled honeycomb", "lattice_A": [4.071, 4.071], "ionisation_energy_eV": 4.9, "electron_affinity_eV": 3.431}, "values": {"electron_barrier_eV": 0.668, "hole_barrier_eV": 0.801, "work_function_of_slab_underside_eV": 5.029, "vacuum_level_change_on_adding_sheet_eV": -0.837, "rigid_work_of_separation_J_per_m2": 1.229, "spacing_between_outer_planes_A": 2.398}, "cells": [{"contact_thickness": "5 planes", "contact_strains": [-0.0187, -0.0187], "area_A2": 100.45, "weight": 0.5, "values": {"electron_barrier_eV": 0.667, "hole_barrier_eV": 0.803, "work_function_of_slab_underside_eV": 5.036, "vacuum_level_change_on_adding_sheet_eV": -0.841, "rigid_work_of_separation_J_per_m2": 1.224, "spacing_between_outer_planes_A": 2.395}, "largest_force_eV_per_A": 0.036, "structure_from_learned_potential": {"cell_A": [[-2.035, 10.576, 0.0], [-8.141, -7.051, 0.0], [0.0, 0.0, 26.461]], "symbols": ["Sb", "Sb", "Sb", "Sb", "Sb", "Sb", "Sb", "Sb", "Sb", "Sb", "Sb", "Sb", "Sb", "Sb", "Cu", "Cu", "Cu", "Cu", "Cu", "Cu", "Cu", "Cu", "Cu", "Cu", "Cu", "Cu", "Cu", "Cu", "Cu", "Cu", "Cu", "Cu", "Cu", "Cu", "Cu", "Cu", "Cu", "Cu", "Cu", "Cu", "Cu", "Cu", "Cu", "Cu", "Cu", "Cu", "Cu", "Cu", "Cu", "Cu", "Cu", "Cu", "Cu", "Cu", "Cu", "Cu", "Cu", "Cu", "Cu", "Cu", "Cu", "Cu", "Cu", "Cu", "Cu", "Cu", "Cu", "Cu", "Cu", "Cu", "Cu", "Cu", "Cu", "Cu", "Cu", "Cu", "Cu", "Cu", "Cu", "Cu", "Cu", "Cu", "Cu", "Cu", "Cu", "Cu", "Cu", "Cu", "Cu", "Cu", "Cu", "Cu", "Cu", "Cu", "Cu", "Cu", "Cu", "Cu", "Cu", "Cu", "Cu", "Cu", "Cu", "Cu", "Cu", "Cu", "Cu", "Cu", "Cu"], "positions_A": [[-9.595, 1.276, 17.68], [-7.568, 2.461, 19.388], [-11.615, 4.789, 17.762], [-9.612, 5.984, 19.461], [-7.571, 4.854, 17.751], [-5.524, 6.012, 19.402], [-9.646, 8.323, 17.767], [-7.577, 9.523, 19.394], [-3.524, 4.796, 17.686], [-1.506, 5.993, 19.406], [-5.54, 8.358, 17.677], [-3.498, 9.48, 19.404], [-7.576, 11.86, 17.66], [-5.554, 13.027, 19.397], [-7.609, -4.634, 15.298], [-5.251, -3.898, 15.333], [-7.068, -2.222, 15.287], [-8.886, -0.547, 15.312], [-4.711, -1.487, 15.301], [-6.537, 0.193, 15.317], [-8.365, 1.859, 15.299], [-2.367, -0.734, 15.312], [-4.18, 0.93, 15.313], [-5.998, 2.603, 15.31], [-7.825, 4.268, 15.287], [-0.007, 0.007, 15.332], [-1.825, 1.678, 15.287], [-3.642, 3.353, 15.305], [-5.465, 5.006, 15.313], [-1.284, 4.09, 15.334], [-3.103, 5.763, 15.292], [-4.927, 7.418, 15.294], [-2.581, 8.17, 15.299], [-0.428, 1.361, 13.23], [-6.213, -4.948, 13.23], [-8.034, -3.278, 13.23], [-1.714, 5.442, 13.23], [-5.678, -2.536, 13.23], [-7.498, -0.866, 13.23], [-9.32, 0.804, 13.23], [-3.321, -1.794, 13.23], [-5.142, -0.124, 13.23], [-6.963, 1.546, 13.23], [-8.784, 3.216, 13.23], [-2.999, 9.524, 13.23], [-2.785, 0.618, 13.23], [-4.606, 2.288, 13.23], [-6.427, 3.958, 13.23], [-2.25, 3.03, 13.23], [-4.071, 4.7, 13.23], [-5.892, 6.37, 13.23], [-3.535, 7.112, 13.23], [-1.393, 0.309, 11.151], [-7.177, -5.999, 11.151], [-0.857, 2.721, 11.151], [-2.678, 4.391, 11.151], [-6.642, -3.587, 11.151], [-8.463, -1.917, 11.151], [-2.142, 6.803, 11.151], [-4.285, -2.845, 11.151], [-6.106, -1.175, 11.151], [-7.927, 0.495, 11.151], [-9.748, 2.165, 11.151], [-3.964, 8.473, 11.151], [-3.749, -0.433, 11.151], [-5.57, 1.237, 11.151], [-7.391, 2.907, 11.151], [-3.214, 1.979, 11.151], [-5.035, 3.649, 11.151], [-6.856, 5.319, 11.151], [-4.499, 6.061, 11.151], [-2.357, -0.742, 9.073], [0.0, 0.0, 9.073], [-1.821, 1.67, 9.073], [-3.642, 3.34, 9.073], [-7.606, -4.638, 9.073], [-1.286, 4.082, 9.073], [-3.106, 5.752, 9.073], [-5.249, -3.896, 9.073], [-7.07, -2.226, 9.073], [-8.891, -0.557, 9.073], [-2.571, 8.164, 9.073], [-4.928, 7.422, 9.073], [-4.713, -1.484, 9.073], [-6.534, 0.186, 9.073], [-8.356, 1.855, 9.073], [-4.178, 0.928, 9.073], [-5.999, 2.598, 9.073], [-7.82, 4.267, 9.073], [-5.463, 5.01, 9.073], [-3.321, -1.794, 7.0], [-2.999, 9.524, 7.0], [-2.785, 0.618, 7.0], [-4.606, 2.288, 7.0], [-0.428, 1.361, 7.0], [-2.25, 3.03, 7.0], [-4.071, 4.7, 7.0], [-6.213, -4.948, 7.0], [-8.034, -3.278, 7.0], [-1.714, 5.442, 7.0], [-3.535, 7.112, 7.0], [-5.892, 6.37, 7.0], [-5.678, -2.536, 7.0], [-7.498, -0.866, 7.0], [-9.32, 0.804, 7.0], [-5.142, -0.124, 7.0], [-6.963, 1.546, 7.0], [-8.784, 3.216, 7.0], [-6.427, 3.958, 7.0]]}, "structure_after_dft": {"cell_A": [[-2.035, 10.576, 0.0], [-8.141, -7.051, 0.0], [0.0, 0.0, 26.461]], "symbols": ["Sb", "Sb", "Sb", "Sb", "Sb", "Sb", "Sb", "Sb", "Sb", "Sb", "Sb", "Sb", "Sb", "Sb", "Cu", "Cu", "Cu", "Cu", "Cu", "Cu", "Cu", "Cu", "Cu", "Cu", "Cu", "Cu", "Cu", "Cu", "Cu", "Cu", "Cu", "Cu", "Cu", "Cu", "Cu", "Cu", "Cu", "Cu", "Cu", "Cu", "Cu", "Cu", "Cu", "Cu", "Cu", "Cu", "Cu", "Cu", "Cu", "Cu", "Cu", "Cu", "Cu", "Cu", "Cu", "Cu", "Cu", "Cu", "Cu", "Cu", "Cu", "Cu", "Cu", "Cu", "Cu", "Cu", "Cu", "Cu", "Cu", "Cu", "Cu", "Cu", "Cu", "Cu", "Cu", "Cu", "Cu", "Cu", "Cu", "Cu", "Cu", "Cu", "Cu", "Cu", "Cu", "Cu", "Cu", "Cu", "Cu", "Cu", "Cu", "Cu", "Cu", "Cu", "Cu", "Cu", "Cu", "Cu", "Cu", "Cu", "Cu", "Cu", "Cu", "Cu", "Cu", "Cu", "Cu", "Cu", "Cu"], "positions_A": [[-9.606, 1.279, 17.666], [-7.567, 2.453, 19.344], [-11.621, 4.792, 17.755], [-9.612, 5.981, 19.427], [-7.58, 4.847, 17.741], [-5.52, 6.002, 19.356], [-9.647, 8.316, 17.756], [-7.582, 9.522, 19.353], [-3.522, 4.787, 17.671], [-1.507, 5.996, 19.362], [-5.551, 8.349, 17.664], [-3.508, 9.476, 19.361], [-7.584, 11.852, 17.638], [-5.565, 13.016, 19.353], [-7.607, -4.641, 15.293], [-5.249, -3.9, 15.317], [-7.065, -2.231, 15.285], [-8.877, -0.552, 15.316], [-4.71, -1.493, 15.308], [-6.538, 0.19, 15.308], [-8.362, 1.853, 15.307], [-2.368, -0.734, 15.317], [-4.178, 0.921, 15.306], [-5.992, 2.6, 15.304], [-7.826, 4.263, 15.283], [-0.001, -0.002, 15.316], [-1.822, 1.675, 15.285], [-3.64, 3.348, 15.311], [-5.466, 4.995, 15.318], [-1.284, 4.083, 15.312], [-3.101, 5.764, 15.291], [-4.919, 7.411, 15.294], [-2.584, 8.16, 15.296], [-0.428, 1.361, 13.23], [-6.213, -4.948, 13.23], [-8.034, -3.278, 13.23], [-1.714, 5.442, 13.23], [-5.678, -2.536, 13.23], [-7.498, -0.866, 13.23], [-9.32, 0.804, 13.23], [-3.321, -1.794, 13.23], [-5.142, -0.124, 13.23], [-6.963, 1.546, 13.23], [-8.784, 3.216, 13.23], [-2.999, 9.524, 13.23], [-2.785, 0.618, 13.23], [-4.606, 2.288, 13.23], [-6.427, 3.958, 13.23], [-2.25, 3.03, 13.23], [-4.071, 4.7, 13.23], [-5.892, 6.37, 13.23], [-3.535, 7.112, 13.23], [-1.393, 0.309, 11.154], [-7.177, -5.999, 11.154], [-0.857, 2.721, 11.154], [-2.678, 4.391, 11.154], [-6.642, -3.587, 11.154], [-8.463, -1.917, 11.154], [-2.142, 6.803, 11.154], [-4.285, -2.845, 11.154], [-6.106, -1.175, 11.154], [-7.927, 0.495, 11.154], [-9.748, 2.165, 11.154], [-3.964, 8.473, 11.154], [-3.749, -0.433, 11.154], [-5.57, 1.237, 11.154], [-7.391, 2.907, 11.154], [-3.214, 1.979, 11.154], [-5.035, 3.649, 11.154], [-6.856, 5.319, 11.154], [-4.499, 6.061, 11.154], [-2.357, -0.742, 9.079], [0.0, 0.0, 9.079], [-1.821, 1.67, 9.079], [-3.642, 3.34, 9.079], [-7.606, -4.638, 9.079], [-1.286, 4.082, 9.079], [-3.106, 5.752, 9.079], [-5.249, -3.896, 9.079], [-7.07, -2.226, 9.079], [-8.891, -0.557, 9.079], [-2.571, 8.164, 9.079], [-4.928, 7.422, 9.079], [-4.713, -1.484, 9.079], [-6.534, 0.186, 9.079], [-8.356, 1.855, 9.079], [-4.178, 0.928, 9.079], [-5.999, 2.598, 9.079], [-7.82, 4.267, 9.079], [-5.463, 5.01, 9.079], [-3.321, -1.794, 7.008], [-2.999, 9.524, 7.008], [-2.785, 0.618, 7.008], [-4.606, 2.288, 7.008], [-0.428, 1.361, 7.008], [-2.25, 3.03, 7.008], [-4.071, 4.7, 7.008], [-6.213, -4.948, 7.008], [-8.034, -3.278, 7.008], [-1.714, 5.442, 7.008], [-3.535, 7.112, 7.008], [-5.892, 6.37, 7.008], [-5.678, -2.536, 7.008], [-7.498, -0.866, 7.008], [-9.32, 0.804, 7.008], [-5.142, -0.124, 7.008], [-6.963, 1.546, 7.008], [-8.784, 3.216, 7.008], [-6.427, 3.958, 7.008]]}}, {"contact_thickness": "6 planes", "contact_strains": [-0.0187, -0.0187], "area_A2": 100.45, "weight": 0.5, "values": {"electron_barrier_eV": 0.669, "hole_barrier_eV": 0.8, "work_function_of_slab_underside_eV": 5.021, "vacuum_level_change_on_adding_sheet_eV": -0.832, "rigid_work_of_separation_J_per_m2": 1.233, "spacing_between_outer_planes_A": 2.4}, "largest_force_eV_per_A": 0.002, "structure_from_learned_potential": {"cell_A": [[-2.035, 10.576, 0.0], [-8.141, -7.051, 0.0], [0.0, 0.0, 28.557]], "symbols": ["Sb", "Sb", "Sb", "Sb", "Sb", "Sb", "Sb", "Sb", "Sb", "Sb", "Sb", "Sb", "Sb", "Sb", "Cu", "Cu", "Cu", "Cu", "Cu", "Cu", "Cu", "Cu", "Cu", "Cu", "Cu", "Cu", "Cu", "Cu", "Cu", "Cu", "Cu", "Cu", "Cu", "Cu", "Cu", "Cu", "Cu", "Cu", "Cu", "Cu", "Cu", "Cu", "Cu", "Cu", "Cu", "Cu", "Cu", "Cu", "Cu", "Cu", "Cu", "Cu", "Cu", "Cu", "Cu", "Cu", "Cu", "Cu", "Cu", "Cu", "Cu", "Cu", "Cu", "Cu", "Cu", "Cu", "Cu", "Cu", "Cu", "Cu", "Cu", "Cu", "Cu", "Cu", "Cu", "Cu", "Cu", "Cu", "Cu", "Cu", "Cu", "Cu", "Cu", "Cu", "Cu", "Cu", "Cu", "Cu", "Cu", "Cu", "Cu", "Cu", "Cu", "Cu", "Cu", "Cu", "Cu", "Cu", "Cu", "Cu", "Cu", "Cu", "Cu", "Cu", "Cu", "Cu", "Cu", "Cu", "Cu", "Cu", "Cu", "Cu", "Cu", "Cu", "Cu", "Cu", "Cu", "Cu", "Cu", "Cu", "Cu", "Cu", "Cu", "Cu", "Cu", "Cu", "Cu", "Cu"], "positions_A": [[-9.596, 1.271, 19.769], [-7.568, 2.458, 21.477], [-11.613, 4.783, 19.856], [-9.614, 5.98, 21.557], [-7.573, 4.854, 19.844], [-5.523, 6.011, 21.493], [-9.651, 8.316, 19.86], [-7.58, 9.519, 21.484], [-3.527, 4.791, 19.775], [-1.511, 5.989, 21.497], [-5.541, 8.356, 19.767], [-3.499, 9.473, 21.495], [-7.578, 11.856, 19.748], [-5.556, 13.021, 21.486], [-7.61, -4.633, 17.389], [-5.252, -3.897, 17.425], [-7.069, -2.221, 17.381], [-8.886, -0.546, 17.403], [-4.712, -1.486, 17.39], [-6.538, 0.194, 17.406], [-8.365, 1.86, 17.388], [-2.368, -0.733, 17.402], [-4.181, 0.931, 17.402], [-5.999, 2.604, 17.4], [-7.826, 4.269, 17.379], [-0.008, 0.008, 17.424], [-1.826, 1.679, 17.38], [-3.642, 3.354, 17.394], [-5.466, 5.007, 17.404], [-1.284, 4.092, 17.426], [-3.103, 5.764, 17.382], [-4.928, 7.419, 17.384], [-2.582, 8.171, 17.389], [-0.428, 1.361, 15.319], [-6.213, -4.948, 15.319], [-8.034, -3.278, 15.319], [-1.714, 5.442, 15.319], [-5.678, -2.536, 15.319], [-7.498, -0.866, 15.319], [-9.32, 0.804, 15.319], [-3.321, -1.794, 15.319], [-5.142, -0.124, 15.319], [-6.963, 1.546, 15.319], [-8.784, 3.216, 15.319], [-2.999, 9.524, 15.319], [-2.785, 0.618, 15.319], [-4.606, 2.288, 15.319], [-6.427, 3.958, 15.319], [-2.25, 3.03, 15.319], [-4.071, 4.7, 15.319], [-5.892, 6.37, 15.319], [-3.535, 7.112, 15.319], [-1.393, 0.309, 13.238], [-7.177, -5.999, 13.238], [-0.857, 2.721, 13.238], [-2.678, 4.391, 13.238], [-6.642, -3.587, 13.238], [-8.463, -1.917, 13.238], [-2.142, 6.803, 13.238], [-4.285, -2.845, 13.238], [-6.106, -1.175, 13.238], [-7.927, 0.495, 13.238], [-9.748, 2.165, 13.238], [-3.964, 8.473, 13.238], [-3.749, -0.433, 13.238], [-5.57, 1.237, 13.238], [-7.391, 2.907, 13.238], [-3.214, 1.979, 13.238], [-5.035, 3.649, 13.238], [-6.856, 5.319, 13.238], [-4.499, 6.061, 13.238], [-2.357, -0.742, 11.154], [0.0, 0.0, 11.154], [-1.821, 1.67, 11.154], [-3.642, 3.34, 11.154], [-7.606, -4.638, 11.154], [-1.286, 4.082, 11.154], [-3.106, 5.752, 11.154], [-5.249, -3.896, 11.154], [-7.07, -2.226, 11.154], [-8.891, -0.557, 11.154], [-2.571, 8.164, 11.154], [-4.928, 7.422, 11.154], [-4.713, -1.484, 11.154], [-6.534, 0.186, 11.154], [-8.356, 1.855, 11.154], [-4.178, 0.928, 11.154], [-5.999, 2.598, 11.154], [-7.82, 4.267, 11.154], [-5.463, 5.01, 11.154], [-3.321, -1.794, 9.074], [-2.999, 9.524, 9.074], [-2.785, 0.618, 9.074], [-4.606, 2.288, 9.074], [-0.428, 1.361, 9.074], [-2.25, 3.03, 9.074], [-4.071, 4.7, 9.074], [-6.213, -4.948, 9.074], [-8.034, -3.278, 9.074], [-1.714, 5.442, 9.074], [-3.535, 7.112, 9.074], [-5.892, 6.37, 9.074], [-5.678, -2.536, 9.074], [-7.498, -0.866, 9.074], [-9.32, 0.804, 9.074], [-5.142, -0.124, 9.074], [-6.963, 1.546, 9.074], [-8.784, 3.216, 9.074], [-6.427, 3.958, 9.074], [-4.285, -2.845, 7.0], [-3.964, 8.473, 7.0], [-3.749, -0.433, 7.0], [-5.57, 1.237, 7.0], [-1.393, 0.309, 7.0], [-3.214, 1.979, 7.0], [-5.035, 3.649, 7.0], [-7.177, -5.999, 7.0], [-0.857, 2.721, 7.0], [-2.678, 4.391, 7.0], [-4.499, 6.061, 7.0], [-6.856, 5.319, 7.0], [-6.642, -3.587, 7.0], [-8.463, -1.917, 7.0], [-2.142, 6.803, 7.0], [-6.106, -1.175, 7.0], [-7.927, 0.495, 7.0], [-9.748, 2.165, 7.0], [-7.391, 2.907, 7.0]]}, "structure_after_dft": {"cell_A": [[-2.035, 10.576, 0.0], [-8.141, -7.051, 0.0], [0.0, 0.0, 28.557]], "symbols": ["Sb", "Sb", "Sb", "Sb", "Sb", "Sb", "Sb", "Sb", "Sb", "Sb", "Sb", "Sb", "Sb", "Sb", "Cu", "Cu", "Cu", "Cu", "Cu", "Cu", "Cu", "Cu", "Cu", "Cu", "Cu", "Cu", "Cu", "Cu", "Cu", "Cu", "Cu", "Cu", "Cu", "Cu", "Cu", "Cu", "Cu", "Cu", "Cu", "Cu", "Cu", "Cu", "Cu", "Cu", "Cu", "Cu", "Cu", "Cu", "Cu", "Cu", "Cu", "Cu", "Cu", "Cu", "Cu", "Cu", "Cu", "Cu", "Cu", "Cu", "Cu", "Cu", "Cu", "Cu", "Cu", "Cu", "Cu", "Cu", "Cu", "Cu", "Cu", "Cu", "Cu", "Cu", "Cu", "Cu", "Cu", "Cu", "Cu", "Cu", "Cu", "Cu", "Cu", "Cu", "Cu", "Cu", "Cu", "Cu", "Cu", "Cu", "Cu", "Cu", "Cu", "Cu", "Cu", "Cu", "Cu", "Cu", "Cu", "Cu", "Cu", "Cu", "Cu", "Cu", "Cu", "Cu", "Cu", "Cu", "Cu", "Cu", "Cu", "Cu", "Cu", "Cu", "Cu", "Cu", "Cu", "Cu", "Cu", "Cu", "Cu", "Cu", "Cu", "Cu", "Cu", "Cu", "Cu", "Cu"], "positions_A": [[-9.605, 1.274, 19.757], [-7.569, 2.45, 21.437], [-11.621, 4.786, 19.847], [-9.614, 5.978, 21.519], [-7.579, 4.845, 19.833], [-5.52, 6.003, 21.452], [-9.651, 8.314, 19.849], [-7.581, 9.519, 21.446], [-3.525, 4.785, 19.761], [-1.512, 5.992, 21.457], [-5.55, 8.348, 19.755], [-3.506, 9.47, 21.456], [-7.584, 11.85, 19.73], [-5.564, 13.016, 21.446], [-7.607, -4.64, 17.379], [-5.249, -3.901, 17.404], [-7.065, -2.23, 17.372], [-8.877, -0.552, 17.402], [-4.709, -1.493, 17.393], [-6.537, 0.19, 17.394], [-8.364, 1.854, 17.393], [-2.368, -0.734, 17.403], [-4.179, 0.923, 17.392], [-5.993, 2.6, 17.39], [-7.826, 4.264, 17.369], [-0.003, 0.001, 17.403], [-1.822, 1.675, 17.372], [-3.639, 3.35, 17.396], [-5.466, 4.996, 17.404], [-1.283, 4.084, 17.4], [-3.103, 5.763, 17.376], [-4.92, 7.414, 17.38], [-2.581, 8.161, 17.381], [-0.428, 1.361, 15.316], [-6.213, -4.948, 15.316], [-8.034, -3.278, 15.316], [-1.714, 5.442, 15.316], [-5.678, -2.536, 15.316], [-7.498, -0.866, 15.316], [-9.32, 0.804, 15.316], [-3.321, -1.794, 15.316], [-5.142, -0.124, 15.316], [-6.963, 1.546, 15.316], [-8.784, 3.216, 15.316], [-2.999, 9.524, 15.316], [-2.785, 0.618, 15.316], [-4.606, 2.288, 15.316], [-6.427, 3.958, 15.316], [-2.25, 3.03, 15.316], [-4.071, 4.7, 15.316], [-5.892, 6.37, 15.316], [-3.535, 7.112, 15.316], [-1.393, 0.309, 13.238], [-7.177, -5.999, 13.238], [-0.857, 2.721, 13.238], [-2.678, 4.391, 13.238], [-6.642, -3.587, 13.238], [-8.463, -1.917, 13.238], [-2.142, 6.803, 13.238], [-4.285, -2.845, 13.238], [-6.106, -1.175, 13.238], [-7.927, 0.495, 13.238], [-9.748, 2.165, 13.238], [-3.964, 8.473, 13.238], [-3.749, -0.433, 13.238], [-5.57, 1.237, 13.238], [-7.391, 2.907, 13.238], [-3.214, 1.979, 13.238], [-5.035, 3.649, 13.238], [-6.856, 5.319, 13.238], [-4.499, 6.061, 13.238], [-2.357, -0.742, 11.158], [0.0, 0.0, 11.158], [-1.821, 1.67, 11.158], [-3.642, 3.34, 11.158], [-7.606, -4.638, 11.158], [-1.286, 4.082, 11.158], [-3.106, 5.752, 11.158], [-5.249, -3.896, 11.158], [-7.07, -2.226, 11.158], [-8.891, -0.557, 11.158], [-2.571, 8.164, 11.158], [-4.928, 7.422, 11.158], [-4.713, -1.484, 11.158], [-6.534, 0.186, 11.158], [-8.356, 1.855, 11.158], [-4.178, 0.928, 11.158], [-5.999, 2.598, 11.158], [-7.82, 4.267, 11.158], [-5.463, 5.01, 11.158], [-3.321, -1.794, 9.081], [-2.999, 9.524, 9.081], [-2.785, 0.618, 9.081], [-4.606, 2.288, 9.081], [-0.428, 1.361, 9.081], [-2.25, 3.03, 9.081], [-4.071, 4.7, 9.081], [-6.213, -4.948, 9.081], [-8.034, -3.278, 9.081], [-1.714, 5.442, 9.081], [-3.535, 7.112, 9.081], [-5.892, 6.37, 9.081], [-5.678, -2.536, 9.081], [-7.498, -0.866, 9.081], [-9.32, 0.804, 9.081], [-5.142, -0.124, 9.081], [-6.963, 1.546, 9.081], [-8.784, 3.216, 9.081], [-6.427, 3.958, 9.081], [-4.285, -2.845, 7.012], [-3.964, 8.473, 7.012], [-3.749, -0.433, 7.012], [-5.57, 1.237, 7.012], [-1.393, 0.309, 7.012], [-3.214, 1.979, 7.012], [-5.035, 3.649, 7.012], [-7.177, -5.999, 7.012], [-0.857, 2.721, 7.012], [-2.678, 4.391, 7.012], [-4.499, 6.061, 7.012], [-6.856, 5.319, 7.012], [-6.642, -3.587, 7.012], [-8.463, -1.917, 7.012], [-2.142, 6.803, 7.012], [-6.106, -1.175, 7.012], [-7.927, 0.495, 7.012], [-9.748, 2.165, 7.012], [-7.391, 2.907, 7.012]]}}], "notes_on_the_results": {"notes": ["the sheet is chemically bound, by over 1 J/m², so mixed states may lie in its gap, and the barriers only say where the free sheet's edges would lie"]}, "run_times": ["starting structure from the learned potential PET-MAD, 2 runs (109 to 128 atoms): 33 to 46 s each on 16 vCPUs (AMD EPYC, Intel Xeon).", "r²SCAN+rVV10 relaxation in our DFT code, 2 runs (109 to 128 atoms): 282 to 1,006 s each on 60 vCPUs (AMD EPYC).", "r²SCAN+rVV10 single point in our DFT code, 2 runs (109 to 128 atoms): 277 to 438 s each on 60 vCPUs (AMD EPYC).", "r²SCAN+rVV10 single points on the whole and its two parts in our DFT code, 2 runs (109 to 128 atoms): 129 to 221 s each on 60 vCPUs (AMD EPYC)."]}